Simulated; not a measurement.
{"formula": "KNiPaS4", "space_group": "P-1", "property": "magnetic ground state among collinear orders", "method": {"name": "r²SCAN", "program": "dft", "known_error": "On insulators without a U in our tests, it told rightly whether a magnet has a net moment or is an antiferromagnet in 124 of 135, missed measured ordered moments by 0.4 μB on average, and gave an order to 9 of 22 that really have none. Its competing phases and elements may have used any of our builds. Put on one zero, their energies agreed within 0.13 meV per atom in nine of ten, but about one magnetic run in fifty ended in another state."}, "notes": ["The moments are spins alone, and a site's is that within a sphere whose radius is about 0.4 of its atom's shortest bond.", "A label such as S4 counts that element's sites, in the structure's order.", "The values with spin–orbit coupling rest on a further run, with no atom moved and the spins started along c. All the others leave it out.", "Few compounds of Pa have been made, so a missing competing phase is likelier than usual."], "caution": "Some of these results are doubtful; see the notes after them.", "structure": {"cell": {"a": 6.493, "b": 6.548, "c": 8.647, "alpha": 87.81, "beta": 71.27, "gamma": 80.26}, "sites": [["K", "2i", 0.2442, 0.2414, 0.4476], ["Ni", "2i", 0.2439, 0.7346, 0.1675], ["Pa", "2i", 0.2348, 0.197, 0.9432], ["S", "2i", 0.0186, 0.5077, 0.1849], ["S", "2i", 0.024, 0.9834, 0.79], ["S", "2i", 0.4535, 0.7459, 0.3241], ["S", "2i", 0.4581, 0.7891, 0.9135]], "relaxed_in": "r²SCAN", "starting_structure": "a calculated one from the Alexandria database"}, "values": {"magnetic_order": "antiferromagnetic", "kind_of_order_is_decided_in_this_method": true, "net_moment_μB_per_formula_unit": 0.0, "site_moments_μB": {"Ni": [1.25, -1.25], "S4": [0.07, -0.07], "S3": [0.07, -0.07], "S1": [0.08, -0.08], "S2": [0.08, -0.08]}, "with_spin_orbit": {"sizes_of_spin_moments_μB": {"Ni": 1.25}}, "without_it_on_the_same_k_points": {"sizes_of_spin_moments_μB": {"Ni": 1.25}}, "list_of_orders": [{"order": "spins opposed in all of the Ni–Ni pairs at 4.46 Å, none at 5.34 Å, all at 5.65 Å and all at 6.42 Å", "energy_meV_per_magnetic_atom": -15.0}, {"order": "spins opposed in none of the Ni–Ni pairs at 4.46 Å, all at 5.34 Å, all at 5.65 Å and none at 6.42 Å", "energy_meV_per_magnetic_atom": -14.4}, {"order": "the ground state's order (spins opposed in none of the Ni–Ni pairs at 4.46 Å, all at 5.34 Å, all at 5.65 Å and all at 6.42 Å)", "energy_meV_per_magnetic_atom": -14.3}, {"order": "spins opposed in all of the Ni–Ni pairs at 4.46 Å, none at 5.34 Å, all at 5.65 Å and none at 6.42 Å", "energy_meV_per_magnetic_atom": -14.3}, {"order": "parallel spins", "energy_meV_per_magnetic_atom": 0}]}, "ground_state": {"method": "r²SCAN", "program": "dft", "energy_above_hull_meV_per_atom": 42}, "notes_on_the_results": {"notes": ["By their coarse meshes of k-points, the list's energies can be several meV off.", "The crystal's relaxation began in space group P2_1/m with 14 atoms in the primitive cell, and didn't keep that symmetry.", "Spins are parallel out to 4.46 Å, and opposed in all of the Ni–Ni pairs at 5.34 Å and in all at 5.65 Å. The spins form (010) layers 3.0 to 3.4 Å apart, two up and two down.", "No state is clearly lower than this one, of those found from 33 collinear starts. The list's distances and energies, per Ni, are from rougher runs with fewer k-points, on one structure close to the final one. With the two compared states relaxed and with the full k-points, this state lies 13.1 meV per Ni below parallel spins. With the full k-points, and relaxed, the order that promised the most (at −15.0 in the rougher runs) lies 0.7 meV per Ni below this state. The list leaves out further states, from −12.2 up.", "Parallel spins gain 181 meV per Ni by a distortion that changes the crystal's symmetry, to which an opposed order led, and the comparison allows for that.", "Without a U, the gap in r²SCAN of a compound with moments on an open d shell can be several times too narrow."]}}